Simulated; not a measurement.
{"formula": "K2CoS2", "space_group": "Ibam", "property": "magnetic ground state among collinear orders", "method": {"name": "r²SCAN+rVV10", "program": "dft", "known_error": "On insulators without a U in our tests, it told rightly whether a magnet has a net moment or is an antiferromagnet in 124 of 135, missed measured ordered moments by 0.4 μB on average, and gave an order to 9 of 22 that really have none. Its competing phases and elements may have used one too. Put on one zero, their energies agreed within 0.13 meV per atom in nine of ten, but about one magnetic run in fifty ended in another state."}, "notes": ["The moments are spins alone, and a site's is that within a sphere whose radius is about 0.4 of its atom's shortest bond.", "Without a U, the gap in r²SCAN+rVV10 of a compound with moments on an open d shell can be several times too narrow."], "caution": "Some of these results are doubtful; see the notes after them.", "values": {"magnetic_order": "antiferromagnetic", "kind_of_order_is_decided_in_this_method": true, "net_moment_μB_per_formula_unit": 0.0, "site_moments_μB": {"Co": [2.24, -2.24]}, "list_of_orders": [{"order": "the ground state's order (spins opposed in all of the Co–Co pairs at 3.02 Å, none at 6.65 Å and all at 7.11 Å)", "energy_meV_per_magnetic_atom": -109}, {"order": "spins opposed in all of the Co–Co pairs at 3.02 Å, all at 6.65 Å and half at 7.11 Å", "energy_meV_per_magnetic_atom": -109}, {"order": "spins opposed in all of the Co–Co pairs at 3.02 Å, none at 6.65 Å and none at 7.11 Å", "energy_meV_per_magnetic_atom": -109}, {"order": "spins opposed in half of the Co–Co pairs at 3.02 Å, none at 6.65 Å and half at 7.11 Å", "energy_meV_per_magnetic_atom": -57}, {"order": "parallel spins", "energy_meV_per_magnetic_atom": 0}]}, "structure": {"cell": {"a": 6.642, "b": 12.521, "c": 6.029}, "sites": [["K", "8j", 0.1629, 0.3533, 0], ["Co", "4a", 0, 0, 0.25], ["S", "8j", 0.184, 0.1008, 0]], "relaxed_in": "r²SCAN+rVV10", "starting_structure": "a calculated one from the Materials Project"}, "ground_state": {"method": "r²SCAN+rVV10", "program": "dft", "energy_above_hull_meV_per_atom": 0}, "notes_on_the_results": {"notes": ["By their coarse meshes of k-points, the list's energies can be several meV off.", "Spins are opposed in all of the Co–Co pairs at 3.01 Å. The spins form alternating (011) layers, 2.7 Å apart.", "This is the lowest state found from nine collinear starts. The list's distances and energies, per Co, are from rougher runs with fewer k-points, on the structure relaxed from parallel spins. With the two compared states relaxed and with the full k-points, this state lies 115 meV per Co below parallel spins. The list leaves out further states, from −57 up."]}}